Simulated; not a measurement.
{"formula": "MoNi9Zn2", "space_group": "P4/mmm", "property": "Bader charges", "method": {"name": "r²SCAN, with Bader's analysis of the density", "program": "our DFT code", "known_error": "In our tests on over 100 crystals, our DFT code's and VASP's mean charges of an element differed by 0.01 e in the median, and by about 0.3 e at most, in perchlorates, where our DFT code's match a calculation with all the electrons."}, "notes": ["Sites are numbered by element in the order of the structure's list, and are given only where an element's atoms differ by 0.05 e or more.", "A Bader charge is not an oxidation state: in a salt it's usually smaller, and in an alloy it also counts how the atoms share the space.", "Our own script averages the atoms' charges, and gives any maximum of the density on a bond between two like atoms of a non-metal or metalloid to those atoms.", "Electrons between the atoms, as in an electride, count as an atom's unless the density has a maximum there.", "The remaining notes are on the crystal's structure and ground state.", "r²SCAN can give a metal moments that are too large, or that the real one lacks, and can choose the wrong order."], "caution": "The crystal's structure or ground state is in some doubt; see the notes after the results.", "values": {"mean_charges_e": {"Mo": 0.8, "Ni": -0.16, "Zn": 0.31}, "charges_of_unlike_sites_e": {"Ni1": -0.25, "Ni2": -0.1, "Ni3": -0.11, "Ni4": -0.19}, "mean_basin_volumes_Å3": {"Mo": 12.6, "Ni": 11.2, "Zn": 10.6}}, "structure": {"cell": {"a": 3.557, "c": 10.6}, "sites": [["Mo", "1a", 0, 0, 0], ["Ni", "1c", 0.5, 0.5, 0], ["Ni", "2e", 0, 0.5, 0.5], ["Ni", "2h", 0.5, 0.5, 0.3348], ["Ni", "4i", 0, 0.5, 0.1669], ["Zn", "2g", 0, 0, 0.3365]], "relaxed_in": "r²SCAN", "starting_structure": "a calculated one from the Alexandria database"}, "ground_state": {"method": "r²SCAN", "program": "our DFT code", "energy_above_hull_meV_per_atom": 5, "magnetic_order": "antiferromagnetic", "kind_of_order_is_decided_in_this_method": false}, "notes_on_the_results": {"notes": ["The remaining notes are on the crystal's structure and ground state.", "The magnetic order is undecided, since the lowest states are too close to rank with confidence."]}, "run_times": {"this_property": ["Our DFT code, r²SCAN single point with Bader charges (24 atoms, 392 k-points, spin-polarised): 92 s on 16 vCPUs (AMD EPYC)."]}}